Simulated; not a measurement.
{"formula": "Cr(SO4)F", "space_group": "C2/c", "property": "magnetic ground state among collinear orders", "method": {"name": "r²SCAN+U (U = 1 eV on Cr)", "program": "dft", "known_error": "On oxides and halides with a U in our tests, it told rightly whether a magnet has a net moment or is an antiferromagnet in 158 of 184, missed measured ordered moments by 0.3 μB on average, and gave an order to 10 of 11 that really have none. Its competing phases and elements may have used one too. Put on one zero, their energies agreed within 0.13 meV per atom in nine of ten, but about one magnetic run in fifty ended in another state."}, "notes": ["The moments are spins alone, and a site's is that within a sphere whose radius is about 0.4 of its atom's shortest bond.", "In our tests on oxides, the gap in r²SCAN with a U missed measured ones by 0.5 eV on average, and was about as often too wide as too narrow."], "caution": "Some of these results are doubtful; see the notes after them.", "values": {"magnetic_order": "antiferromagnetic", "kind_of_order_is_decided_in_this_method": true, "net_moment_μB_per_formula_unit": 0.0, "site_moments_μB": {"Cr": [2.39, -2.39]}, "list_of_orders": [{"order": "the ground state's order (spins opposed in all of the Cr–Cr pairs at 3.63 Å, half at 5.05 Å and all at 6.26 Å)", "energy_meV_per_magnetic_atom": -4.1}, {"order": "spins opposed in all of the Cr–Cr pairs at 3.63 Å, half at 5.05 Å and none at 6.26 Å", "energy_meV_per_magnetic_atom": -2.6}, {"order": "spins opposed in half of the Cr–Cr pairs at 3.63 Å, 3/4 at 5.05 Å and half at 6.26 Å", "energy_meV_per_magnetic_atom": -2.0}, {"order": "spins opposed in half of the Cr–Cr pairs at 3.63 Å, half at 5.05 Å and half at 6.26 Å", "energy_meV_per_magnetic_atom": -1.9}, {"order": "parallel spins", "energy_meV_per_magnetic_atom": 0}]}, "structure": {"cell": {"a": 7.241, "b": 7.049, "c": 7.232, "beta": 119.74}, "sites": [["Cr", "4c", 0.25, 0.25, 0], ["S", "4e", 0, 0.1339, 0.25], ["O", "8f", 0.0982, 0.2609, 0.1619], ["O", "8f", 0.1642, 0.0163, 0.4221], ["F", "4e", 0, 0.6636, 0.25]], "relaxed_in": "r²SCAN+U (U = 1 eV on Cr)", "starting_structure": "a calculated one, made by putting other elements into a structure from the Materials Project or the Crystallography Open Database and relaxing it with the learned potential PET-OMat"}, "ground_state": {"method": "r²SCAN+U", "program": "dft", "energy_above_hull_meV_per_atom": 0}, "notes_on_the_results": {"notes": ["By their coarse meshes of k-points, the list's energies can be several meV off.", "Spins are opposed in all of the Cr–Cr pairs at 3.63 Å and in half at 5.05 Å. The spins form alternating (001) layers, 3.1 Å apart. The pairs that F bridges at over 140° are Cr–F–Cr at 3.63 Å (143°), all opposed.", "This is the lowest state found from ten collinear starts. The list's distances and energies, per Cr, are from rougher runs with fewer k-points, on the structure relaxed from parallel spins. With the full k-points, and relaxed only where that promised a gain, this state lies 4.1 meV per Cr below parallel spins. Relaxing this order promised next to no gain, so its structure is the one to which the parallel start relaxed. In rougher runs, whose k-points may differ, another magnetic order has nearly the lowest one's energy, and a gap in r²SCAN+U that is about 0.4 eV narrower. The list leaves out further states, from −1.7 up."]}}